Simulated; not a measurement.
{"formula": "Mn3Ni4Ga", "space_group": "I4/mmm", "property": "magnetic ground state among collinear orders", "method": {"name": "r²SCAN", "program": "dft", "known_error": "On metals of V to Ni other than oxides and halides in our tests, it told rightly whether a magnet has a net moment or is an antiferromagnet in 82 of 96, made strong magnets' net moments 14% too large on average, and gave moments to 13 of 22 that have no magnetic order. Its competing phases and elements may have used any of our builds. Put on one zero, their energies agreed within 0.13 meV per atom in nine of ten, but about one magnetic run in fifty ended in another state."}, "notes": ["The moments are spins alone, and a site's is that within a sphere whose radius is about 0.4 of its atom's shortest bond.", "A label such as Mn1 counts that element's sites, in the structure's order.", "Moments that are too large can reverse the polarisation's sign, as they do in iron.", "In our tests r²SCAN made most magnetic metals' net moments too large, a few by over half. A weak moment can be several times too large, and even a large one may not be real.", "r²SCAN's large moments on Mn made several metals' volumes over 5% too large in our tests."], "caution": "Some of these results are doubtful; see the notes after them.", "structure": {"cell": {"a": 3.991, "c": 12.273}, "sites": [["Mn", "2a", 0, 0, 0], ["Mn", "4e", 0, 0, 0.2511], ["Ni", "8g", 0, 0.5, 0.1246], ["Ga", "2b", 0, 0, 0.5]], "relaxed_in": "r²SCAN", "starting_structure": "a calculated one from the Alexandria database"}, "values": {"magnetic_order": "ferromagnetic", "kind_of_order_is_decided_in_this_method": true, "net_moment_μB_per_formula_unit": 14.18, "magnetisation_T": 1.69, "site_moments_μB": {"Mn1": 3.69, "Mn2": 3.72, "Ni": 0.78, "Ga": -0.04}, "spin_polarisation_at_fermi_level_percent": -12, "list_of_orders": [{"order": "parallel spins", "energy_meV_per_magnetic_atom": 0}, {"order": "spins opposed in none of the Mn2–Mn2 pairs at 2.83 Å, half of the Mn1–Mn2 pairs at 3.06 Å and none of the Mn1–Mn1 pairs at 4.01 Å", "energy_meV_per_magnetic_atom": 43}, {"order": "spins opposed in all of the Mn2–Mn2 pairs at 2.83 Å, none of the Mn1–Mn2 pairs at 3.06 Å and none of the Mn1–Mn1 pairs at 4.01 Å", "energy_meV_per_magnetic_atom": 52}]}, "ground_state": {"method": "r²SCAN", "program": "dft", "energy_above_hull_meV_per_atom": 17}, "notes_on_the_results": {"notes": ["By their coarse meshes of k-points, the list's energies can be several meV off.", "The polarisation is averaged over about 0.1 eV, and is negative since it favours the minority spin.", "This is the lowest state found from 16 collinear starts. The list's distances and energies, per Mn or Ni atom, are from rougher runs with fewer k-points, on the structure relaxed from parallel spins. With the two compared states relaxed and with the full k-points, the best other state (spins opposed in all of the Mn2–Mn2 pairs at 2.83 Å, none of Mn1–Mn2 at 3.06 Å and none of Mn1–Mn1 at 4.01 Å) lies 28 meV per Mn or Ni atom higher. The list leaves out further states, from +55 up.", "The best other state, which lay at +52 meV per Mn or Ni atom in the rougher runs, has relaxed into a structure that differs from the ground state's by a strain of up to 6.2% and shifts of up to 0.05 Å. A start with parallel spins that is relaxed from there reaches no clearly lower form."]}}